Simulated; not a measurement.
{"formula": "Hf2Ru5AlB2", "space_group": "P4/mbm", "property": "electric field gradients and quadrupole couplings", "method": {"name": "r²SCAN", "program": "dft", "known_error": "In our tests on 74 crystals, 83 quadrupole couplings of various elements lay typically 10% from the measured ones, and within 25% four times in five, though small ones can be far off."}, "notes": ["The gradients are for atoms at rest. Vzz is the tensor's principal value of largest size. A coupling is the size of eQVzz/h, for the isotope's tabulated quadrupole moment Q (Stone, IAEA, INDC(NDS)-0833, 2021). A site's number counts its element's sites in the structure's order.", "Spin–orbit coupling is left out, which can move the gradients at and beside Hf. In our tests it moved some heavy elements' by next to nothing, and Bi's in Bi₂Se₃ by over half."], "caution": "Some of these results are doubtful; see the notes after them.", "structure": {"cell": {"a": 9.288, "c": 3.053}, "sites": [["Hf", "4g", 0.1756, 0.6756, 0], ["Ru", "2c", 0, 0.5, 0.5], ["Ru", "8j", 0.0704, 0.2151, 0.5], ["Al", "2a", 0, 0, 0], ["B", "4g", 0.3754, 0.8754, 0]], "relaxed_in": "r²SCAN", "starting_structure": "a calculated one from the Alexandria database"}, "values": {"sites": {"Hf": {"Vzz_1e21_V_per_m2": -10.4, "asymmetry": 0.78, "isotope": "177Hf", "quadrupole_coupling_size_MHz": 845, "highest_NQR_line_MHz": 169}, "Ru1": {"Vzz_1e21_V_per_m2": -7.03, "asymmetry": 0.06, "isotope": "101Ru", "quadrupole_coupling_size_MHz": 78.2, "highest_NQR_line_MHz": 23.5}, "Ru2": {"Vzz_1e21_V_per_m2": -2.28, "asymmetry": 0.48, "isotope": "101Ru", "quadrupole_coupling_size_MHz": 25.4, "highest_NQR_line_MHz": 7.32}, "Al": {"Vzz_1e21_V_per_m2": 0.8, "asymmetry": 0.0, "Vzz_axis": "along c", "isotope": "27Al", "quadrupole_coupling_size_MHz": 2.85, "highest_NQR_line_MHz": 0.854}, "B": {"Vzz_1e21_V_per_m2": 0.13, "asymmetry": 0.29, "isotope": "11B", "quadrupole_coupling_size_MHz": 0.128, "highest_NQR_line_MHz": 0.065}}}, "ground_state": {"method": "r²SCAN", "program": "dft", "energy_above_hull_meV_per_atom": 0, "magnetic_order": "none"}, "notes_on_the_results": {"notes": ["By Löwdin's projections, Al's p orbital along the axis of Vzz holds 0.71 electrons, and the two across it 0.82 each on average. These counts move charge from anions to cations, so they compare only between sites with like neighbours, and to about 0.03 electron. In our tests an imbalance of under 0.2 electron followed the gradient poorly.", "At Hf, Ru1, Ru2 and B, a coarser mesh of k-points may change the gradient by up to a quarter, or by 0.04 × 10²¹ V/m² where it is small."]}, "run_times": {"this_property": ["r²SCAN single point with electric field gradients, 2 runs (20 atoms): 34 s (700 k-points) and 39 s (324 k-points) on 16 vCPUs (Intel Xeon).", "r²SCAN single point (20 atoms, 324 k-points): 28 s on 16 vCPUs (Intel Xeon).", "Together these used 27 vCPU-minutes."]}}